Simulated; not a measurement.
{"formula": "Na3Pm2BiTe6", "space_group": "C2/m", "property": "relaxed structure and formation energy", "method": {"name": "r²SCAN+rVV10", "program": "Our DFT code, and our DFT code for spin–orbit coupling"}, "notes": ["A learned potential took the relaxation's first steps, and DFT finished it. No distortion of lower symmetry was looked for, except any that an order of spins or orbitals brings, so the crystal may be unstable against one.", "The values with spin–orbit coupling rest on a further run, with no atom moved. All the others leave it out. In our tests on four compounds of Pb, formation energies lay 0.12 eV per atom below measured enthalpies on average without the coupling, and 0.03 below with it.", "The hull is built from a list of measured and predicted phases of these elements, in the same method. Most of those were relaxed by a learned potential and then loosely by DFT, which in a few left the potential's cell as it was.", "The density takes Pm's mass number as 145.", "A label such as Na1 counts that element's sites, in the structure's order.", "The formation energy is relative to bcc Na, double hcp Pm, rhombohedral Bi and trigonal Te.", "Our list of phases has no other structure of this formula, so none was compared.", "Pm is calculated as trivalent, with its 4f electrons held in the core, so their moment and levels are left out. Its PAW file is pslibrary's, regenerated with an added f projector that was set by agreement with VASP.", "Promethium has no stable isotope, so this crystal is radioactive.", "Without spin–orbit coupling, the gap in r²SCAN+rVV10 of a compound of Pb, Bi or Po can be far wider than the real one, as it is in PbTe and Bi₂Te₃.", "With spin–orbit coupling a gap in r²SCAN+rVV10 is usually too narrow, so it needn't be nearer the real one than the gap without."], "structure": {"cell": {"a": 7.774, "b": 13.459, "c": 7.875, "beta": 109.16}, "sites": [["Na", "2a", 0, 0, 0], ["Na", "4g", 0, 0.336, 0], ["Pm", "4h", 0, 0.167, 0.5], ["Bi", "2d", 0, 0.5, 0.5], ["Te", "4i", 0.2483, 0, 0.7397], ["Te", "8j", 0.2462, 0.3344, 0.7416]], "relaxed_in": "r²SCAN+rVV10", "before_relaxation": {"source": "a calculated one from the Alexandria database", "space_group": "C2/m", "cell": {"a": 7.841, "b": 13.582, "c": 8.014, "beta": 109.01}, "sites": [["Na", "2a", 0, 0, 0], ["Na", "4g", 0, 0.3369, 0], ["Pm", "4h", 0, 0.1671, 0.5], ["Bi", "2d", 0, 0.5, 0.5], ["Te", "4i", 0.2462, 0, 0.736], ["Te", "8j", 0.2454, 0.334, 0.7379]]}}, "values": {"formation_energy_eV_per_atom": -1.261, "energy_above_hull_meV_per_atom": 6, "band_gap_eV": 2.02, "gap_is_direct": false, "least_direct_gap_eV": 2.2, "density_g_per_cm3": 5.69, "volume_Å3_per_atom": 32.43, "magnetic_order_without_4f_moments": "none", "formation_energy_with_spin_orbit_eV_per_atom": -1.234, "band_gap_with_spin_orbit_eV": 1.44, "least_direct_gap_with_spin_orbit_eV": 1.51, "dimensions_of_bonding": 3, "is_polar": false, "nearest_neighbours_Å": {"Bi–Te": 3.13, "Pm–Te": 3.15, "Na–Te": 3.2}, "neighbours": {"Na1": "6 Te (4 at 3.22 and 2 at 3.24 Å) [NaTe₆ octahedron]", "Na2": "6 Te (2 at 3.20, 2 at 3.22 and 2 at 3.26 Å) [NaTe₆ octahedron]", "Pm": "6 Te (2 at 3.15 and 4 at 3.16 Å) [PmTe₆ octahedron]", "Bi": "6 Te (2 at 3.13 and 4 at 3.14 Å) [BiTe₆ octahedron]", "Te1": "1 Bi at 3.13 Å, 2 Pm at 3.15 Å and 3 Na (2 at 3.20 and 1 at 3.24 Å)", "Te2": "1 Bi at 3.14 Å, 2 Pm at 3.16 Å and 3 Na (2 at 3.22 and 1 at 3.26 Å)"}, "lowest_mixture_of_other_formulas": [{"formula": "NaPmTe2", "space_group": "R-3m", "share_of_atoms": 0.667, "formation_energy_eV_per_atom": -1.58, "structure_is_by_analogy": true}, {"formula": "NaBiTe2", "space_group": "R-3m", "share_of_atoms": 0.333, "formation_energy_eV_per_atom": -0.643, "structure_is_from": "the Materials Project"}], "energy_above_that_mixture_meV_per_atom": 6}, "notes_on_the_results": {"notes": ["Through its 6 Te, each Na shares edges with 6 Na, 4 Pm and 2 Bi, and corners with 4 Pm and 2 Bi. Through its 6 Te, Pm shares edges with 6 Na, 3 Pm and 3 Bi, and corners with 6 Na. Through its 6 Te, Bi shares edges with 6 Na and 6 Pm, and corners with 6 Na.", "Formation energies here have false steps from one lanthanide to the next. The energy above the hull mostly cancels these steps. These calculations overstate the lanthanides' contraction. In our r²SCAN tests against measured cells, insulators' volumes were typically 2% too large with Pr or Nd and 1 to 2% too small with Dy to Tm, against 0.5% too large with Y, La or Lu.", "No moments survive from a start with parallel spins.", "The band gap is indirect, from a point near k = (0.09, 0, −0.1) to the zone-boundary point k = (0, 1, 0). The least direct gap lies at the zone-boundary point k = (0, 1, 0). Here k is in the reciprocal axes of the conventional cell.", "The earlier builds can't add it with PAW files that hold 4f electrons in the core. The two runs' gaps are 1.45 eV with the coupling and 2.02 eV without it, and the gap that is given adds that change to the ground state's own."], "on_the_method": {"known_error": "On compounds with a large volume per atom in our tests, it missed measured formation enthalpies by 0.06 eV per atom and volumes by 1.7% on average. Its competing phases and elements may have used any of our builds. Put on one zero, their energies agreed within 0.13 meV per atom in nine of ten, but about one magnetic run in fifty ended in another state."}}, "run_times": {"relaxation_and_ground_state": ["The learned potential PET-OMat, first guess at the structure, which DFT may not use (12 atoms): 11 s on 4 vCPUs (AMD EPYC).", "Our DFT code, r²SCAN+rVV10 single point (12 atoms, 3×3×3 k-mesh, spin-polarised): 29 s on 4 vCPUs (Intel Xeon).", "Our DFT code, r²SCAN+rVV10 single point (12 atoms, 96 k-points): 13 s on 16 vCPUs (Intel Xeon).", "Our DFT code, r²SCAN+rVV10 relaxation (12 atoms, 3×3×3 k-mesh, 5 steps): 10 s on 16 vCPUs (Intel Xeon).", "Our DFT code, r²SCAN+rVV10 single point with band energies, 2 runs (12 atoms, 3×3×3 k-mesh): 17 s (bands at 46 k-points) and 27 s (bands at 80 k-points) on 16 vCPUs (Intel Xeon).", "Our DFT code, r²SCAN+rVV10 single point with band energies, 2 runs (12 atoms, 3×3×3 k-mesh, bands at 11 k-points): 14 to 17 s each on 4 vCPUs (Intel Xeon).", "Our DFT code, r²SCAN+rVV10 single point with band energies (12 atoms, 3×3×3 k-mesh, bands at 12 k-points): 27 s on 4 vCPUs (Intel Xeon).", "Our DFT code, r²SCAN+rVV10+SOC single point with band energies (12 atoms, 3×3×3 k-mesh, bands at 12 k-points, with a search for the band edges over many further k-points): 4.8 min on 4 vCPUs (Intel Xeon).", "Together these used 44 vCPU-minutes."]}}